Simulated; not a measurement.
{"formula": "Zr6ZnIn", "space_group": "Pm-3", "property": "plasma frequency and Fermi velocity", "method": {"name": "r²SCAN", "program": "The DFT code and BoltzTraP2 26.3.1", "known_error": "In our tests on 28 metals, its plasma frequencies missed the measured ones by 13% in the median and were mostly too high, most of all in the magnets Fe and FeSn, at 1.7 and 2.6 times the measured."}, "notes": ["BoltzTraP2 interpolated the bands from 498 irreducible k-points. The sums over the Fermi surface are at 300 K, without spin–orbit coupling. The plasma frequency is Drude's, unscreened. All electrons are taken to have one mean free path λ, which isn't calculated. Correlations that make electrons heavier are left out."], "caution": "The crystal's structure or ground state is in some doubt; see the notes after the results.", "values": {"plasma_frequency_eV": 2.78, "rms_fermi_velocity_1e5_m_per_s": 4.07, "resistivity_times_mean_free_path_1e-16_ohm_m2": 28.7}, "structure": {"cell": {"a": 5.569}, "sites": [["Zr", "6f", 0.2464, 0, 0.5], ["Zn", "1a", 0, 0, 0], ["In", "1b", 0.5, 0.5, 0.5]], "relaxed_in": "r²SCAN", "starting_structure": "a guess, made by putting other elements into a known structure and scaling its cell"}, "ground_state": {"method": "r²SCAN", "program": "dft", "energy_above_hull_meV_per_atom": 28, "magnetic_order": "none"}, "notes_on_the_results": {"notes": ["On their own k-mesh, these sums have 0.38 states per eV and atom at the Fermi level.", "The remaining notes are on the crystal's structure and ground state.", "Another structure of this formula, one from Alexandria in space group P4/mmm, lies 11 meV per atom below the crystal."]}, "run_times": {"this_property": ["r²SCAN single point with band energies, 2 runs (8 atoms, 250 k-points): 11 s (bands at 35 k-points) and 17 s (bands at 88 k-points) on 4 vCPUs (Intel Xeon).", "r²SCAN single point with band energies, 5 runs (8 atoms, 250 k-points): from 5 s (bands at 195 k-points) to 19 s (bands at 498 k-points) on 16 vCPUs, summing to 44 s.", "BoltzTraP2, band interpolation and Boltzmann transport, 4 runs (8 atoms): from 3 s (9 bands, 35 irreducible k-points) to 6 s (8 bands, 498 irreducible k-points) on 4 vCPUs (Intel Xeon), summing to 18 s.", "Together these used 15 vCPU-minutes."]}}